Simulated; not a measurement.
{"formula": "Ag4MgMo2Te8O24", "space_group": "P1", "property": "Bader charges", "method": {"name": "r²SCAN+U (U = 2.7 eV on Mo), with Bader's analysis of the density", "program": "our DFT code", "known_error": "In our tests on over 100 crystals, our DFT code's and VASP's mean charges of an element differed by 0.01 e in the median, and by about 0.3 e at most, in perchlorates, where our DFT code's match a calculation with all the electrons."}, "notes": ["Sites are numbered by element in the order of the structure's list, and are given only where an element's atoms differ by 0.05 e or more.", "A Bader charge is not an oxidation state: in a salt it's usually smaller, and in an alloy it also counts how the atoms share the space.", "Our own script averages the atoms' charges, and gives any maximum of the density on a bond between two like atoms of a non-metal or metalloid to those atoms.", "The values leave out spin–orbit coupling.", "The remaining notes are on the crystal's structure and ground state.", "The gap in r²SCAN+U may be too narrow, but a U on Mo or W can also open a gap in a crystal that is really a metal.", "r²SCAN+U can choose the wrong magnetic order, or give one to a crystal that really has none.", "A U can give moments to a compound with one d electron that really has none, as it does the metal SrVO₃, and VO₂, whose ions really pair."], "caution": "The crystal's structure or ground state is in some doubt; see the notes after the results.", "values": {"mean_charges_e": {"Ag": 0.67, "Mg": 1.77, "Mo": 2.66, "Te": 2.38, "O": -1.2}, "charges_of_unlike_sites_e": {"Ag1": 0.72, "Ag2": 0.7, "Ag3": 0.69, "Ag4": 0.58, "Te1": 2.4, "Te2": 2.38, "Te3": 2.35, "Te4": 2.37, "Te5": 2.38, "Te6": 2.36, "Te7": 2.38, "Te8": 2.45, "O1": -1.23, "O2": -0.98, "O3": -1.21, "O4": -1.22, "O5": -1.19, "O6": -1.2, "O7": -1.3, "O8": -1.23, "O9": -1.22, "O10": -1.27, "O11": -1.22, "O12": -1.24, "O13": -1.17, "O14": -1.23, "O15": -1.23, "O16": -1.17, "O17": -1.22, "O18": -1.21, "O19": -1.28, "O20": -1.2, "O21": -1.22, "O22": -1.16, "O23": -0.95, "O24": -1.29}, "mean_basin_volumes_Å3": {"Ag": 18.3, "Mg": 5.3, "Mo": 9.8, "Te": 17.4, "O": 13.8}}, "structure": {"cell": {"a": 5.593, "b": 9.311, "c": 11.802, "alpha": 102.3, "beta": 91.32, "gamma": 107.86}, "sites": [["Ag", "1a", 0, 0, 0], ["Ag", "1a", -0.035, 0.8591, 0.5484], ["Ag", "1a", 0.4496, 0.8612, 0.0236], ["Ag", "1a", 0.5051, 0.93, 0.2659], ["Mg", "1a", 0.5237, 0.0215, 0.5525], ["Mo", "1a", 0.3335, 0.4331, 0.0196], ["Mo", "1a", 0.6649, 0.4451, 0.5454], ["Te", "1a", 0.0693, 0.2704, 0.6857], ["Te", "1a", 0.1833, 0.1419, 0.375], ["Te", "1a", 0.3279, 0.6238, 0.3762], ["Te", "1a", 0.4877, 0.1258, 0.8365], ["Te", "1a", 0.4985, 0.7548, 0.7224], ["Te", "1a", 0.7065, 0.2663, 0.1892], ["Te", "1a", 0.8446, 0.721, 0.1839], ["Te", "1a", 0.9117, 0.6001, 0.8726], ["O", "1a", 0.0077, 0.7324, 0.0289], ["O", "1a", 0.1043, 0.4001, 0.1154], ["O", "1a", 0.1375, 0.4812, 0.9012], ["O", "1a", 0.2117, 0.95, 0.3892], ["O", "1a", 0.2518, 0.2126, 0.9231], ["O", "1a", 0.3031, 0.9263, 0.8502], ["O", "1a", 0.3352, 0.1092, 0.6841], ["O", "1a", 0.3385, 0.4143, 0.6412], ["O", "1a", 0.3733, 0.1508, 0.2328], ["O", "1a", 0.3628, 0.7743, 0.5134], ["O", "1a", 0.4097, 0.4635, 0.4229], ["O", "1a", 0.4903, 0.2173, 0.4783], ["O", "1a", 0.5181, 0.6589, 0.0984], ["O", "1a", 0.5988, 0.4158, 0.1406], ["O", "1a", 0.63, 0.4583, 0.9118], ["O", "1a", 0.6702, 0.1245, 0.0497], ["O", "1a", 0.6612, 0.729, 0.3414], ["O", "1a", 0.6749, 0.7676, 0.8651], ["O", "1a", 0.6751, 0.9529, 0.6976], ["O", "1a", 0.7335, 0.664, 0.6364], ["O", "1a", 0.8395, 0.3941, 0.6731], ["O", "1a", 0.8726, 0.9313, 0.2], ["O", "1a", 0.9051, 0.4787, 0.4569], ["O", "1a", 0.9245, 0.1282, 0.5377]], "relaxed_in": "r²SCAN+U (U = 2.7 eV on Mo)", "starting_structure": "a calculated one from the Materials Project"}, "ground_state": {"method": "r²SCAN+U", "program": "our DFT code", "energy_above_hull_meV_per_atom": 60, "magnetic_order": "ferrimagnetic", "kind_of_order_is_decided_in_this_method": false}, "notes_on_the_results": {"notes": ["The remaining notes are on the crystal's structure and ground state.", "The crystal's relaxation moved far from the starting structure.", "Started from a learned potential's guess instead, DFT relaxes the crystal into another form, with space group P1 and 14.73 Å³ per atom, which is 9 meV per atom lower, and which the energy above the hull doesn't count.", "Its opposed Mo moments are equal, as in an antiferromagnet, and it counts as ferrimagnetic only because no symmetry relates their sites."]}, "run_times": {"this_property": ["Our DFT code, r²SCAN+U single point with Bader charges (39 atoms, 80 k-points, spin-polarised): 5.3 min on 16 vCPUs (AMD EPYC)."]}}